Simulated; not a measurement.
{"property": "binding of a point defect to a dislocation", "host": "GaAs", "host_structure": "zinc-blende", "dislocation": "Frank partial of vacancy type", "burgers_vector": "1/3⟨111⟩, 3.27 Å long", "line": "⟨110⟩", "fault_plane": "{111}", "core": "As core", "form": "a bonding that the learned potential proposed, split or spread over 10 Å", "defect": "As in place of Ga", "series": ["Substitutes for Ga, and its vacancy, at the Frank partial of vacancy type (As core) in GaAs, by defect", "As in place of Ga at the dislocations of GaAs, by dislocation"], "definition": "The defect's energy in the perfect crystal less that at its best place found at the core, each over the same cell without it, so that a positive value means attraction. The defect is defined by the atoms added and removed, and may take any shape. The main value has the Fermi level 58% of the way up each method's own gap, which is about as near to the middle as the clean cores stay neutral in both r²SCAN and HSE06, and on each side the charge that HSE06 makes stable there, among those found. The cores' own bands keep their filling.", "cell": "A periodic cell of 616 atoms, 16.0 Å long along the line, has two straight dislocations of opposite sign, joined by a ribbon of intrinsic stacking fault. Each lies 18 Å from the nearest other, and the cell was strained to cancel its mean stress, except along the line. The two cores are chemically unlike, and can carry opposite charges, which shifts each one's electrostatic potential. One dislocation takes the defect.", "method": "Plane-wave PAW DFT in our DFT code, at 0 K, with no vibrations or spin–orbit coupling. Every run has a cutoff of 330 eV (the middle of its fade, and below the program's default for many elements), with our DFT code's larger frozen core for As, and Gaussian smearing of 0.01 eV. r²SCAN relaxed the structures, at its own lattice. The values in HSE06 and a dielectric-dependent r²SCAN hybrid (8.6% exact exchange, which is 1/ε∞ in r²SCAN) are single points on those. Each supercell's energy follows our DFT code's search for lower electronic states, magnetic ones included. The reference is a perfect supercell of 576 atoms with the same length along the line. Forces are under 0.02 eV/Å, at the k-point (¼, ¼, ¼). Charged cells have Kumagai and Oba's correction, with r²SCAN's static permittivity (a mean of 13.7), and the two cells are aligned by the potential at the atoms farthest from the cores. A charge counts only where our own test finds its carriers bound to the defect, and not spread through the cell or along a core. A carrier that only a hybrid's own relaxation would trap is missed.", "search": "At the core the learned potential PET-MAD made 63 relaxations, from unlike sites and from random leaps. At each charge of the main search another learned potential relaxed 43 starts. DFT relaxed 40 structures: the lowest of those and some sites picked for their strain or bonding, and at other charges its own lowest and some with a bond opened, and some in or beside the form in which the clean core traps a pair of carriers. The perfect crystal was searched likewise, with 15 in DFT.", "known_errors": "This kind of calculation missed its small check against measurements. In Si, r²SCAN binds neutral O 44% and neutral B 90% more strongly than measured, and neutral Au 53% more weakly, though measurements average over sites. A weaker check of sites, mostly against images of nitride alloys, passed with 9 of 10: in eight cases in GaN, AlN and diamond (four from one experiment) r²SCAN puts the solute on the observed side of the core, as its size alone would, and in GaN it picks the dislocation that gathers more Al, but not the one that gathers more Mg. Binding energies in other hosts, and the charge levels, are unchecked. In 15 repeats, a cell with 1.8 times the atoms changed r²SCAN's binding by 0.025 eV (3%) on average, and by up to 0.08 eV (20%) for a charged dopant in GaAs. In 5, a longer line changed it by 0.016 eV (1%) on average. In 29 random cases, two searches from different seeds, one twice as wide and neither with exchanges of atoms, gave main values within 0.05 eV in 25. For a vacancy and an interstitial in SiC they differed by 0.6 and 0.7 eV (19 and 66%). In 6 cases the energy at some charge differed by over 0.1 eV, so the other charges and the levels are less sure. On 67 bindings in 14 semiconductors, r²SCAN in VASP differed by 0.024 eV (2%) on average, and at most by 0.18 eV (43%), for Cu in InP. That leaves out five in which VASP ended in another spin state, and those in which it gave no value. In 58 tests of r²SCAN, PBEsol and RPBE on small cells, these settings gave forces within 0.5% of those at 600 eV with the default cores.", "doubts": ["Some of these results are doubtful; see the notes after them."], "charge": {"at_the_core": 0, "in_the_perfect_crystal": 1}, "binding_energy_eV": {"r²SCAN": 1.52, "HSE06": 1.57, "dielectric-dependent r²SCAN hybrid": 1.6}, "by_charge": {"+2": {"r²SCAN at the core": "4 As at 2.43–2.97 Å, 0.0 μB, but not stable while the clean core is neutral, so the core itself may hold these carriers", "r²SCAN in the perfect crystal": "4 As at 2.49 Å, 0.0 μB"}, "+1": {"r²SCAN at the core": "4 As at 2.43–2.97 Å, 1.0 μB", "r²SCAN in the perfect crystal": "4 As at 2.55–2.56 Å, 1.0 μB", "binding_eV": {"r²SCAN": 1.39, "HSE06": 1.4}}, "0": {"r²SCAN at the core": "4 As at 2.42–2.99 Å, 0.0 μB", "r²SCAN in the perfect crystal": "4 As at 2.60–2.61 Å, 0.0 μB", "binding_eV": {"r²SCAN": 1.57, "HSE06": 1.64}}, "−1": {"r²SCAN at the core": "4 As at 2.42–3.01 Å, 1.0 μB, but not stable while the clean core is neutral, so the core itself may hold these carriers", "r²SCAN in the perfect crystal": "3 As at 2.51–2.53 Å, 1.0 μB, and metastable, as freeing carriers to a band gains 0.60 eV"}, "−2": {"r²SCAN at the core": "4 As at 2.43–3.01 Å, 0.0 μB, but not stable while the clean core is neutral, so the core itself may hold these carriers", "r²SCAN in the perfect crystal": "4 As at 2.53–3.12 Å, 0.0 μB, and metastable, as freeing carriers to a band gains 1.17 eV"}}, "charge_levels": {"about": "Transitions between the charges that count, in eV above the perfect crystal's valence edge, so with no shallow, hydrogen-like ones. HSE06 has only the charges that r²SCAN makes stable, or nearly so, in or near its gap, at the core or in the crystal. The core's are given only within the window in which the clean core stays neutral, as judged by the clean array's bands and by opening or forming a bond to trap two carriers, with like trials of one. Here it's narrowed by a deeper trap, which separate runs found by relaxing a guest's charged form without the guest.", "r²SCAN": {"crystal's_gap": 0.96, "in_the_perfect_crystal": {"+2/+1": 0.22, "+1/0": 0.61}, "window": [0.5, 0.77], "at_the_core": "none found", "binding_eV_with_the_Fermi_level_at_the_window's_ends": [1.46, 1.57]}, "HSE06": {"crystal's_gap": 1.36, "in_the_perfect_crystal": {"+2/+1": 0.5, "+1/0": 0.86}, "window": [0.74, 1.06], "at_the_core": "none found", "binding_eV_with_the_Fermi_level_at_the_window's_ends": [1.52, 1.64]}}, "by_place": {"about": "r²SCAN's binding at each unlike place that it relaxed, with the charge 0 there and in the perfect crystal.", "columns": ["x from the core's middle (Å)", "y", "the clean site's volume (% over the crystal's)", "nearest atoms", "binding (eV)"], "rows": [[-1.0, 2.1, 2.6, "4 As at 2.42–2.99 Å", 1.57], [-2.1, 5.2, -2.4, "4 As at 2.44–2.82 Å"], [-2.1, 5.2, -2.4, "4 As at 2.45–2.84 Å", 1.37], [-3.1, -2.7, 16.5, "4 As at 2.51–3.05 Å", 1.06], [-0.2, 0.1, 8.1, "4 As at 2.45–2.97 Å", 1.06], [3.2, -0.8, -5.8, "4 As at 2.48–2.74 Å", 0.77], [1.3, -3.2, 5.2, "4 As at 2.43–2.89 Å", 0.67], [-0.6, 5.7, -2.4, "3 As + 1 Ga at 2.36–2.87 Å", 0.47], [10.6, 9.1, -0.2, "4 As at 2.57–2.63 Å", 0.01, "between the dislocations"]]}, "structures_in_r²SCAN": {"about": "Of the main states. Atoms are given in Å from the guest, with z along the line, and at the core y normal to {111}. The crystal's nearest neighbours are 2.45 Å apart. A Löwdin charge depends on its basis, and suits only a comparison of the two places.", "clean_core": {"period_ang": 8.02, "in_8.02_ang_of_line": {"rings_of_3_4_5_or_7_atoms": {"5": 7, "7": 7}, "atoms_without_their_four_usual_neighbours": {"As bonded to 1 As and 2 Ga": 1, "As bonded to 1 As and 3 Ga": 5, "As bonded to 3 Ga": 1}}, "shortest_and_longest_bonds_ang": {"Ga–As": [2.4, 2.64], "As–As": [2.52, 2.53]}, "least_and_greatest_bond_angle_deg": [88, 135]}, "at_the_core": {"ang_from_the_core's_middle": 2.3, "side": "away from the extra half-plane (stretched)", "clean_site's_Voronoi_volume_percent_over_the_crystal's": 2.6, "clean_site's_neighbours": {"As": 4}, "electron's_potential_energy_at_the_clean_site_over_the_far_atoms'_eV": -0.0, "nearest_atoms": "4 As at 2.42–2.99 Å", "ang_off_its_site": 0.59, "host_atoms_that_moved_over_0.3_bonds": 5, "Lowdin_charge_e": 0.18, "moment_added_to_the_cell_muB": 0.0, "atoms": ["As 0.00 0.00 0.00", "As 0.32 2.40 -0.13", "As 1.44 -1.15 -1.72", "As 1.13 -0.05 2.31", "As -1.88 -2.32 -0.02", "Ga -1.03 2.76 1.84", "Ga -0.95 2.79 -2.15", "As 2.06 -3.09 0.82", "As -3.06 1.24 1.94", "As -3.04 1.29 -2.01", "Ga -3.10 -1.33 -1.93", "Ga -3.10 -1.41 1.90", "Ga 3.35 0.36 -1.97", "Ga 3.55 0.47 2.03", "As 0.43 1.99 3.61", "Ga 0.43 -1.31 -4.05", "Ga 2.50 3.55 -0.04", "Ga 0.47 -1.81 3.99"]}, "in_the_perfect_crystal": {"nearest_atoms": "4 As at 2.55–2.56 Å", "ang_off_its_site": 0.0, "host_atoms_that_moved_over_0.3_bonds": 0, "Lowdin_charge_e": 0.22, "moment_added_to_the_cell_muB": 1.0, "guest's_Hirshfeld_moment_muB": 0.07, "charge_correction_eV": 0.05, "atoms": ["As 0.00 0.00 0.00", "As 0.00 2.55 0.00", "As 1.21 -0.85 2.08", "As 1.21 -0.85 -2.08", "As -2.41 -0.85 0.00", "Ga -0.02 0.02 4.04", "Ga -0.02 0.02 -4.05", "Ga -1.18 3.29 -2.04", "Ga -1.18 3.29 2.04", "Ga 1.16 -3.32 2.00", "Ga 1.16 -3.32 -2.00", "Ga -2.31 -3.32 0.00", "Ga -3.50 0.02 2.04", "Ga -3.50 0.02 -2.04", "Ga 2.36 3.29 0.00", "Ga 3.52 0.02 -2.00", "Ga 3.52 0.02 2.00"]}}, "notes_on_the_results": {"doubts": ["With the guest replaced by Ga again, the dislocation relaxed up to 0.13 eV below the clean cell in r²SCAN. In every method such a fall is taken off the binding of each state whose core has changed in that way, which for the main one is 0.13 eV in r²SCAN, 0.16 eV in HSE06 and 0.14 eV in the dielectric-dependent r²SCAN hybrid. A state that is only about halfway there is unsure by the whole fall, and a level includes any difference between its two charges' falls.", "Atoms over two bonds from the defect moved by up to 1.3 Å, so the core has shifted or been rebuilt, and the value holds for one defect in each 16 Å of line."]}, "run_times": ["r²SCAN relaxation of the host alone in the dipole's cell, with a search for lower electronic states, in our DFT code (616 atoms): 56 s on one H200.", "a search of a defect's sites and shapes, with the learned potential PET-MAD, 2 runs (576 to 616 atoms): 210 to 273 s each on 16 vCPUs (Intel Xeon).", "r²SCAN relaxation of the defect in the dipole's cell, with a search for lower electronic states, in our DFT code, 40 runs (616 atoms): 56 to 142 s each on one H100.", "relaxations with a learned potential, and not DFT, 10 runs (576 to 616 atoms): 4 to 13 s each on one shared H100.", "r²SCAN relaxation of the host after the guest has left, in the dipole's cell, with a search for lower electronic states, in our DFT code, 6 runs (616 atoms): 58 to 78 s each on one H100.", "HSE06 single point of the defect in the dipole's cell, with a search for lower electronic states, in our DFT code, 5 runs (616 atoms): 115 to 129 s each on one H100.", "HSE06 single point of the host alone in the dipole's cell, with a search for lower electronic states, in our DFT code (616 atoms): 108 s on one H200.", "HSE06 single point of the host after the guest has left, in the dipole's cell, with a search for lower electronic states, in our DFT code (616 atoms): 120 s on one H100.", "r²SCAN relaxation of carriers that the clean core traps, in the dipole's cell, with a search for lower electronic states, in our DFT code, 2 runs (616 atoms): 76 to 83 s each on one H200.", "HSE06 single point of carriers that the clean core traps, in the dipole's cell, with a search for lower electronic states, in our DFT code (616 atoms): 102 s on one H200.", "r²SCAN relaxation of carriers that the clean core traps, in the dipole's cell, with a search for lower electronic states, in our DFT code, 6 runs (616 atoms): 65 to 167 s each on one H100.", "HSE06 single point of carriers that the clean core traps, in the dipole's cell, with a search for lower electronic states, in our DFT code, 2 runs (616 atoms): 119 to 142 s each on one H100.", "dielectric-dependent r²SCAN hybrid single point of the defect in the dipole's cell, with a search for lower electronic states, in our DFT code (616 atoms): 149 s on one H100.", "dielectric-dependent r²SCAN hybrid single point of the host alone in the dipole's cell, with a search for lower electronic states, in our DFT code (616 atoms): 134 s on one H200.", "dielectric-dependent r²SCAN hybrid single point of the host after the guest has left, in the dipole's cell, with a search for lower electronic states, in our DFT code (616 atoms): 156 s on one H100.", "r²SCAN relaxation of the host alone in the perfect supercell, with a search for lower electronic states, in our DFT code (576 atoms): 41 s on one H100.", "r²SCAN relaxation of the defect in the perfect supercell, with a search for lower electronic states, in our DFT code, 15 runs (576 atoms): 45 to 145 s each on one H100.", "HSE06 single point of the defect in the perfect supercell, with a search for lower electronic states, in our DFT code, 3 runs (576 atoms): 94 to 108 s each on one H100.", "HSE06 single point of the host alone in the perfect supercell, with a search for lower electronic states, in our DFT code (576 atoms): 87 s on one H200.", "dielectric-dependent r²SCAN hybrid single point of the defect in the perfect supercell, with a search for lower electronic states, in our DFT code (576 atoms): 126 s on one H100.", "dielectric-dependent r²SCAN hybrid single point of the host alone in the perfect supercell, with a search for lower electronic states, in our DFT code (576 atoms): 114 s on one H200."]}